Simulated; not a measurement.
{"material": "monolayer TiS₃ on Ta₂Se", "family": "contacts to monolayer semiconductors", "design": {"channel": "TiS3", "contact": "Ta2Se", "face": null}, "system": "monolayer TiS₃ on Ta₂Se", "channel": "TiS₃", "contact": "Ta₂Se", "contact_structure": "tetragonal", "contact_face": "(001)", "method": "One unstrained sheet on a slab of the contact, relaxed in r²SCAN+rVV10 by our DFT code, with 0.1 eV of Gaussian smearing, from a structure that the learned potential PET-MAD had chosen and relaxed. The free sheet's HSE06 band edges, with spin–orbit shifts from r²SCAN in VASP, are placed by the electrostatic potential at the sheet's innermost atoms. The values are the cells' weighted mean.", "check_against_measurements": {"summary": "Against published spectra of 18 monolayers on clean conductors (such as those of Bruix et al.), hole barriers were 0.20 eV off (root mean square, and 0.64 at worst), and the change from one channel to another 0.13 eV off, while three monolayer transistors' electron barriers (Xing et al. and Liu et al.) were 0.16 to 0.63 eV under the calculated ones. The change from one contact to another is much less sure: in those spectra it was 0.23 eV off, no better than predicting no change (0.20), and in devices, mostly of thicker flakes that were calculated as one sheet, it was 0.34 eV off against 0.42, a gain that rests on one laboratory's series, with only 5 of 14 large calculated changes measured at half their size or more. One more measured contact gave no result, as its relaxation didn't settle. A later comparison, with one spectrum each of MoSSe, WSSe, PtTe₂, phosphorene, arsenene and PbI₂ (such as that of Sakano et al.), was worse: their hole barriers were 0.38 eV off (0.73 for phosphorene), and a change of channel 0.41 eV, against 0.73 for predicting none. Beyond those, only the dichalcogenides of Mo and W, PtSe₂, InSe and GaSe were compared. The other properties, the metallic compounds and most of the other contacts weren't.", "properties": {"electron barrier": {"bar": "missed, with an error of 0.23 eV in a change of contact in spectra, against 0.20 for predicting no change, though it met the bar in devices and, over all the spectra, for a change of channel", "least_change_taken_as_resolved": "0.45 eV"}, "hole barrier": {"bar": "missed, with an error of 0.23 eV in a change of contact in spectra, against 0.20 for predicting no change, though it met the bar in devices and, over all the spectra, for a change of channel", "least_change_taken_as_resolved": "0.45 eV"}}, "failed": {"a barrier's change between two contacts, against spectra": "an error in a change of 0.23 eV, against a bar of 0.40 and 0.20 for predicting no change, though it beat that against devices"}}, "limits": "This is an ideal, clean and static contact to an undoped sheet, unlike a metal that is evaporated straight onto one. The free sheet's edges are moved rigidly, which leaves out the contact's screening of the gap and the mixing of their states. Barriers read from transistors can be far lower. Only pure Fe, Co and Ni have spin, and no charge density wave is looked for, though a contact's free top layer can relax into one. The sheet can shift one thin slab's work function by up to about 0.3 eV.", "definitions": "The electron barrier is the sheet's conduction edge less the Fermi level, and the hole barrier the Fermi level less its valence edge. The spacing is between the two facing planes of atoms. The work of separation parts the two without letting either relax.", "free_sheet": {"structure": "ZrSe₃ type", "lattice_A": [3.401, 5.006], "ionisation_energy_eV": 5.817, "electron_affinity_eV": 4.702}, "values": {"electron_barrier_eV": 0.235, "hole_barrier_eV": 0.88, "work_function_of_slab_underside_eV": 3.739, "vacuum_level_change_on_adding_sheet_eV": 1.241, "rigid_work_of_separation_J_per_m2": 0.46, "spacing_between_outer_planes_A": 3.052}, "cells": [{"contact_thickness": "1 layer", "contact_strains": [0.0098, -0.0091], "area_A2": 34.05, "weight": 1, "values": {"electron_barrier_eV": 0.235, "hole_barrier_eV": 0.88, "work_function_of_slab_underside_eV": 3.739, "vacuum_level_change_on_adding_sheet_eV": 1.241, "rigid_work_of_separation_J_per_m2": 0.46, "spacing_between_outer_planes_A": 3.052}, "largest_force_eV_per_A": 0.011, "structure_from_learned_potential": {"cell_A": [[3.401, 0.0, 0.0], [0.0, 10.012, 0.0], [0.0, 0.0, 29.92]], "symbols": ["Ti", "Ti", "S", "S", "S", "S", "S", "S", "Ti", "Ti", "S", "S", "S", "S", "S", "S", "Se", "Se", "Se", "Ta", "Ta", "Ta", "Ta", "Ta", "Ta", "Ta", "Ta", "Ta", "Ta", "Ta", "Ta", "Se", "Se", "Se"], "positions_A": [[1.709, 0.015, 21.404], [3.405, 2.524, 18.746], [1.71, 1.52, 17.209], [3.406, 1.027, 22.903], [1.698, 3.559, 17.258], [3.409, 3.999, 22.916], [1.708, 2.517, 20.502], [3.41, 0.018, 19.63], [1.708, 5.02, 21.421], [3.406, 7.529, 18.747], [1.712, 6.493, 17.256], [3.405, 6.033, 22.92], [1.697, 8.531, 17.215], [3.411, 9.007, 22.899], [1.708, 7.526, 20.502], [3.409, 5.024, 19.652], [0.002, 6.678, 14.174], [0.002, 3.343, 14.174], [0.001, 0.004, 14.192], [1.7, 8.351, 12.97], [1.7, 5.009, 12.964], [1.7, 1.666, 12.97], [0.0, 6.676, 11.347], [0.0, 3.337, 11.347], [0.0, 0.0, 11.357], [1.7, 8.343, 9.819], [1.7, 5.006, 9.819], [1.7, 1.669, 9.819], [0.0, 6.675, 8.21], [0.0, 3.337, 8.21], [0.0, 0.0, 8.21], [1.7, 8.343, 7.0], [1.7, 5.006, 7.0], [1.7, 1.669, 7.0]]}, "structure_after_dft": {"cell_A": [[3.401, 0.0, 0.0], [0.0, 10.012, 0.0], [0.0, 0.0, 29.92]], "symbols": ["Ti", "Ti", "S", "S", "S", "S", "S", "S", "Ti", "Ti", "S", "S", "S", "S", "S", "S", "Se", "Se", "Se", "Ta", "Ta", "Ta", "Ta", "Ta", "Ta", "Ta", "Ta", "Ta", "Ta", "Ta", "Ta", "Se", "Se", "Se"], "positions_A": [[1.706, 0.017, 21.402], [3.407, 2.514, 18.752], [1.708, 1.512, 17.208], [3.407, 1.035, 22.901], [1.705, 3.55, 17.265], [3.407, 4.005, 22.913], [1.706, 2.517, 20.512], [3.407, 0.017, 19.625], [1.706, 5.023, 21.413], [3.407, 7.532, 18.752], [1.707, 6.496, 17.266], [3.407, 6.041, 22.913], [1.705, 8.534, 17.209], [3.407, 9.012, 22.901], [1.706, 7.53, 20.513], [3.407, 5.023, 19.642], [0.001, 6.675, 14.182], [0.001, 3.339, 14.181], [0.001, 0.001, 14.193], [1.701, 8.349, 12.975], [1.701, 5.007, 12.967], [1.701, 1.665, 12.975], [0.0, 6.677, 11.344], [0.0, 3.336, 11.344], [0.0, 0.0, 11.349], [1.7, 8.343, 9.825], [1.7, 5.006, 9.825], [1.7, 1.669, 9.825], [0.0, 6.675, 8.208], [0.0, 3.337, 8.208], [0.0, 0.0, 8.208], [1.7, 8.343, 6.982], [1.7, 5.006, 6.982], [1.7, 1.669, 6.982]]}}], "notes_on_the_results": {"notes": ["in the slab's own method the sheet's conduction edge lies at −0.13 eV from the Fermi level, so with 0.1 eV of smearing electrons enter that band and hold the Fermi level there; the electron barrier uses HSE06's edge with its spin–orbit shift, which lies at +0.37 eV from that one"]}, "run_times": ["starting structure from the learned potential PET-MAD (34 atoms): 28 s on 16 vCPUs (AMD EPYC).", "r²SCAN+rVV10 relaxation in our DFT code (34 atoms): 122 s on 16 vCPUs (Intel Xeon).", "r²SCAN+rVV10 single point in our DFT code (34 atoms): 100 s on 16 vCPUs (AMD EPYC).", "r²SCAN+rVV10 single points on the whole and its two parts in our DFT code (34 atoms): 220 s on 16 vCPUs (Intel Xeon)."]}